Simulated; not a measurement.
{"formula": "TlAcSnCl6", "space_group": "P4_2nm", "property": "Mössbauer parameters", "of": {"nucleus": "119Sn"}, "method": {"name": "r²SCAN+rVV10", "program": "dft", "known_error": "In our tests its isomer shifts missed 27 measured ones by 0.12 mm/s on average, and its splittings were typically a quarter off, and too large for tin(II)."}, "notes": ["The parameters are for atoms at rest. Velocities are for the γ ray of 23.87 keV. The splitting has the sign of eQVzz, for the excited level's tabulated quadrupole moment Q of −132 mb (Stone, IAEA, INDC(NDS)-0833, 2021).", "The isomer shift is against CaSnO₃ or SnO₂, from the density at the nucleus by a straight line that is fitted to the measured shifts of 27 sites. How well it ranks similar crystals hasn't been tested.", "Spin–orbit coupling is left out, which can move the gradients at and beside Tl and Sn. In our tests it moved some heavy elements' by next to nothing, and Bi's in Bi₂Se₃ by over half.", "The remaining notes are on the crystal's structure and ground state.", "Without spin–orbit coupling, the gap in r²SCAN+rVV10 of a halide of Tl or Pb is typically about 10% too narrow.", "With spin–orbit coupling a gap in r²SCAN+rVV10 is usually too narrow, so it needn't be nearer the real one than the gap without."], "values": {"sites": {"Sn": {"isomer_shift_mm_per_s": 4.38, "quadrupole_splitting_mm_per_s": 0.15, "Vzz_1e21_V_per_m2": -1.71, "asymmetry": 0.61, "Vzz_axis": "along c"}}}, "structure": {"cell": {"a": 6.867, "c": 13.483}, "sites": [["Tl", "2a", 0, 0, 0], ["Ac", "2a", 0, 0, 0.333], ["Sn", "2a", 0, 0, 0.6663], ["Cl", "4c", 0.1822, 0.1822, 0.5034], ["Cl", "4c", 0.2087, 0.2087, 0.1802], ["Cl", "4c", 0.2044, 0.2044, 0.819]], "relaxed_in": "r²SCAN+rVV10", "starting_structure": "a calculated one from the Alexandria database"}, "ground_state": {"method": "r²SCAN+rVV10", "program": "dft", "energy_above_hull_meV_per_atom": 139, "magnetic_order": "none"}, "notes_on_the_results": {"notes": ["By Löwdin's projections, Sn's valence shell holds 1.95 s and 1.25 p electrons, of which the p orbital along the axis of Vzz holds 0.43 electrons, and the two across it 0.41 each on average. These counts move charge from anions to cations, so they compare only between sites with like neighbours, and to about 0.03 electron. In our tests an imbalance of under 0.2 electron followed the gradient poorly. In a few test crystals an s electron was worth about +3.6 mm/s of shift, and a p electron −0.4."]}, "run_times": {"this_property": ["r²SCAN+rVV10 single point with electric field gradients (18 atoms, 64 k-points): 1.9 min on 4 vCPUs (Intel Xeon).", "r²SCAN+rVV10 single point (18 atoms, 64 k-points): 2.3 min on 4 vCPUs (Intel Xeon).", "Together these used 17 vCPU-minutes."]}}